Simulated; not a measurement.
{"molecule": "CoCp(py)", "what": "The cross section and rate for the ionisation of (cyclopentadienyl)(pyridine)cobalt by electrons, with its polarisability, in the gas", "formula": "C10H10CoN", "ligands": {"Cp": "cyclopentadienyl", "py": "pyridine"}, "about": "Each species is calculated as one molecule in vacuum, in its lowest form found. Molecules are chosen to fill series, and some have never been made.", "series": ["The ions of MCp(py), in the gas", "The ions of CoCpL (L neutral), in the gas"], "method": {"structure": "The lowest form found of the neutral, a triplet, from starts that the learned potential OrbMol-v2 proposed. It was relaxed in ωB97X-D3(BJ), in PySCF.", "cross_section": "The binary-encounter-Bethe (BEB) model of Kim and Rudd (Phys. Rev. A 50, 3954), a formula with no fitted constant, on the binding and kinetic energies of Hartree–Fock orbitals from PySCF 2.15.1. Those are in def2-TZVP. The level with the largest share (53%) of the orbital that ωB97X-D3(BJ)'s ion lacks is moved to ωB97M-V's vertical ionisation energy, as is any that lies above that, and the others keep Hartree–Fock's energies, which are often too deep. The rates depend strongly on those levels, so they're rougher than the peak. It's the total over all the ions that a collision gives, but leaves out excitation followed by autoionisation. Orbitals of like energies are listed together. Atoms beyond Ne have that basis uncontracted, and SBKJC core potentials, after Huo and Kim (Chem. Phys. Lett. 319, 576). Ionisation from those cores is left out.", "on_G₀W₀'s_levels": "The same sum, on ωB97X-D3(BJ)'s orbitals in that basis, with their binding energies from PySCF's G₀W₀ (density-fitted, by analytic continuation), and with no level moved. Each estimates a band of the photoelectron spectrum, without spin–orbit coupling, though beyond about 20 eV a real band often breaks up into satellites. Levels that DFT puts deeper than 40 eV only keep DFT's energies, and are marked so. A level's make-up is Löwdin's, in the free atoms' orbitals. Each spin has levels of its own, which only roughly stand for the ion's multiplets.", "dipole_and_polarisability": "ωB97M-V without its VV10 term, in PySCF, with all electrons in x2c-TZVPPall and diffuse functions. The polarisability is the electronic part alone, from the dipole in small static fields."}, "checks_against_measurements": ["On 1 measured peak cross section of a transition metal's compound, BEB on Hartree–Fock's levels is off by 0.30 Å² (2.0%), but that is too few to judge. BEB on G₀W₀'s levels is off by 9.7%.", "The rates, and the cross sections away from the peak, aren't checked.", "On 23 measured first photoelectron bands of transition metals' compounds (mostly closed shells), G₀W₀ is off by a mean of 0.25 eV (2.6%) and at most 0.7 eV, which passes the limit of 5% that was set beforehand. Their deeper levels aren't checked.", "On 16 measured polarisabilities (of hydrides, halides, three metallocenes and OsO4), ωB97M-V is off by a mean of 0.31 Å³ (3.6%), which passes the limit of 6% that was set beforehand, as do its trends. It had no case like this one, so this counts as unchecked."], "vertical_ionisation_energy_eV": {"ωB97M-V": 5.43, "PBE0-D3(BJ)": 5.42, "r²SCAN-D4": 5.72, "B2GP-PLYP-D3(BJ)": 5.85}, "Hartree–Fock_orbitals_[binding_eV,kinetic_eV,electrons]": [[6.8, 47.8, 1], [7.0, 49.1, 1], [7.3, 73.5, 1], [7.6, 65.8, 1], [8.7, 155.5, 1], [8.9, 139.7, 1, "moved to the ionisation energy"], [9.4, 178.3, 1], [10.6, 52.1, 1], [10.7, 29.5, 1], [10.7, 160.7, 1], [10.8, 118.6, 1], [11.0, 196.4, 1], [11.5, 86.9, 1], [11.9, 151.9, 1], [12.3, 35.4, 1], [12.6, 144.1, 1], [13.2, 36.8, 4], [13.2, 42.1, 1], [13.3, 51.0, 1], [13.8, 40.0, 1], [13.8, 44.1, 1], [14.0, 34.7, 2], [14.5, 74.6, 2], [14.9, 38.6, 2], [15.7, 31.3, 1], [16.2, 33.3, 1], [16.8, 38.7, 1], [16.8, 43.0, 1], [17.0, 32.9, 2], [18.1, 28.3, 2], [18.4, 34.9, 2], [18.8, 42.4, 2], [19.0, 35.8, 4], [20.4, 28.0, 2], [24.1, 42.3, 4], [25.0, 41.3, 4], [28.9, 43.9, 2], [30.4, 44.3, 2], [30.6, 38.3, 2], [35.3, 49.5, 2], [73.2, 113.1, 3], [79.7, 114.7, 3], [116.6, 59.7, 1], [122.2, 60.3, 1], [305.7, 435.9, 20], [425.0, 601.9, 2]], "BEB_cross_section_Å²": {"8 eV": 0.567, "10 eV": 1.55, "12 eV": 2.67, "15 eV": 4.95, "20 eV": 9.6, "30 eV": 17.2, "50 eV": 24.3, "70 eV": 26.2, "100 eV": 26.1, "200 eV": 21.7, "500 eV": 13.3, "1000 eV": 8.23}, "its_peak": {"eV": 82, "Å²": 26.4}, "BEB_rate_coefficient_for_Maxwellian_electrons_m³_per_s": {"kT = 2 eV": {"value": 1.8e-15, "with_the_methods'_highest_and_lowest_ionisation_energies": [1.7e-15, 1.9e-15]}, "kT = 3 eV": {"value": 8.9e-15, "with_the_methods'_highest_and_lowest_ionisation_energies": [8.6e-15, 9e-15]}, "kT = 5 eV": {"value": 4.2e-14, "with_the_methods'_highest_and_lowest_ionisation_energies": [4.1e-14, 4.2e-14]}, "kT = 10 eV": {"value": 1.9e-13, "with_the_methods'_highest_and_lowest_ionisation_energies": [1.8e-13, 1.9e-13]}}, "on_G₀W₀'s_levels": {"G₀W₀_levels_[binding_eV,kinetic_eV,electrons,make-up]": [[5.3, 165.8, 1, "80% Co 3d"], [5.6, 175.7, 1, "87% Co 3d"], [6.3, 88.6, 2, "68% C 2p, 26% Co 3d"], [6.3, 179.7, 1, "85% Co 3d"], [7.1, 191.8, 2, "92% Co 3d"], [7.4, 183.7, 1, "84% Co 3d"], [7.8, 53.6, 2, "82% C 2p"], [8.8, 136.1, 1, "58% Co 3d, 33% C 2p"], [9.0, 140.6, 1, "61% Co 3d, 35% C 2p"], [10.3, 31.5, 2, "98% C 2p"], [11.2, 35.4, 1, "68% C 2p, 28% N 2p"], [11.3, 39.8, 1, "67% C 2p, 26% N 2p"], [11.7, 46.8, 1, "45% C 2p, 35% N 2p"], [11.8, 53.6, 1, "44% C 2p, 31% N 2p"], [12.0, 37.7, 4, "77% C 2p"], [12.4, 31.1, 1, "81% C 2p"], [12.6, 35.6, 3, "72% C 2p, 21% H 1s"], [12.7, 42.9, 2, "67% C 2p, 22% H 1s"], [13.7, 39.1, 2, "61% C 2p, 29% H 1s"], [14.4, 31.0, 2, "62% C 2p, 33% N 2p"], [15.1, 40.0, 2, "50% C 2p, 24% N 2p"], [15.6, 33.8, 2, "71% C 2p, 25% H 1s"], [16.5, 29.5, 2, "52% C 2p, 32% H 1s"], [16.8, 35.7, 6, "47% C 2p, 28% H 1s"], [16.9, 42.7, 2, "74% C 2p"], [18.5, 27.9, 2, "54% C 2p, 25% H 1s"], [21.2, 43.1, 4, "42% C 2p, 30% C 2s"], [21.3, 42.1, 4, "55% C 2s, 30% C 2p"], [24.9, 44.8, 2, "59% C 2s"], [25.8, 39.2, 2, "62% C 2s, 25% C 2p"], [25.9, 45.1, 2, "56% C 2s, 26% C 2p"], [29.9, 50.0, 2, "38% N 2s, 34% C 2s"], [64.6, 113.3, 3, "100% Co 3p", "DFT's"], [67.4, 114.4, 3, "100% Co 3p", "DFT's"], [102.7, 59.7, 1, "98% Co 3s", "DFT's"], [105.3, 60.1, 1, "98% Co 3s", "DFT's"], [279.8, 435.4, 20, "99% C 1s", "DFT's"], [393.8, 601.4, 2, "100% N 1s", "DFT's"]], "BEB_cross_section_Å²": {"8 eV": 0.848, "10 eV": 2.14, "12 eV": 3.63, "15 eV": 7.02, "20 eV": 13.1, "30 eV": 22.2, "50 eV": 29.9, "70 eV": 31.8, "100 eV": 31.3, "200 eV": 25.7, "500 eV": 15.7, "1000 eV": 9.68}, "its_peak": {"eV": 78, "Å²": 31.9}, "BEB_rate_coefficient_for_Maxwellian_electrons_m³_per_s": {"kT = 2 eV": 2.7e-15, "kT = 3 eV": 1.3e-14, "kT = 5 eV": 5.7e-14, "kT = 10 eV": 2.4e-13}, "agreement": "Its first level, at 5.35 eV, is 1% below ωB97M-V's vertical ionisation energy. Its peak is 21% above that on Hartree–Fock's levels, and its rate at kT = 3 eV is 41% above theirs."}, "in_ωB97M-V": {"dipole_moment_D": 6.97, "mean_polarisability_Å³": 23.0}, "atoms_in_ωB97X-D3(BJ)_Å": "Co 0.000 0.000 0.000; C -1.848 -0.943 0.726; C -0.920 -0.846 1.808; C -0.599 0.529 1.990; C -1.329 1.292 1.024; C -2.098 0.372 0.241; H -2.301 -1.860 0.346; H -0.537 -1.675 2.405; H 0.066 0.934 2.754; H -1.347 2.379 0.941; H -2.780 0.636 -0.568; C 1.252 -2.462 -0.827; C 2.112 -3.330 -1.489; C 3.054 -2.803 -2.374; C 3.095 -1.423 -2.559; C 2.195 -0.627 -1.854; N 1.290 -1.131 -1.003; H 0.496 -2.818 -0.124; H 2.040 -4.405 -1.309; H 3.745 -3.459 -2.910; H 3.812 -0.959 -3.239; H 2.195 0.460 -1.970", "run_times": ["ωB97X-D3(BJ) relaxations of a neutral species, with its vibrations, and its single points in four functionals and with spin–orbit coupling, and its ions at that structure, its Hartree–Fock orbitals and its dipole in small fields, in PySCF (22 atoms): 3,491 s on 16 vCPUs (AMD EPYC).", "ωB97X-D3(BJ) single points of a neutral and its cation, with the neutral's Hartree–Fock orbitals and G0W0 levels, in PySCF (22 atoms): 447 s on 16 vCPUs (AMD EPYC)."]}